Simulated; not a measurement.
{"formula": "Ba2PtSb2", "space_group": "C2/m", "property": "relaxed structure and formation energy", "method": {"name": "r²SCAN+rVV10", "program": "our DFT code", "known_error": "On compounds with a large volume per atom in our tests, it missed measured formation enthalpies by 0.06 eV per atom and volumes by 1.7% on average. Its competing phases and elements may have used any of our builds. Put on one zero, their energies agreed within 0.13 meV per atom in nine of ten, but about one magnetic run in fifty ended in another state."}, "notes": ["A learned potential took the relaxation's first steps, and DFT finished it. No distortion of lower symmetry was looked for, except any that an order of spins or orbitals brings, so the crystal may be unstable against one.", "The values with spin–orbit coupling rest on a further run, with no atom moved. All the others leave it out. In our tests on six compounds, our DFT code and VASP differed by 0.01 eV per atom on average in the coupling's effect on the formation energy.", "The hull is built from a list of measured and predicted phases of these elements, in the same method. Most of those were relaxed by a learned potential and then loosely by DFT, which in a few left the potential's cell as it was.", "In our tests the cohesive energies of 22 transition metals missed by 0.4 eV per atom on average, and a compound carries its elements' errors in proportion.", "The states at the Fermi level are averaged over about 0.1 eV.", "A label such as Ba1 counts that element's sites, in the structure's order.", "The formation energy is relative to bcc Ba, fcc Pt and rhombohedral Sb.", "Our list of phases has no other structure of this formula, so none was compared."], "values": {"formation_energy_eV_per_atom": -1.109, "energy_above_hull_meV_per_atom": 30, "cohesive_energy_eV_per_atom": 4.34, "band_gap_eV": 0.0, "states_at_fermi_level_per_eV_per_atom": 0.38, "unenhanced_sommerfeld_coefficient_mJ_per_K2_per_mol_of_atoms": 0.9, "density_g_per_cm3": 7.12, "volume_Å3_per_atom": 33.29, "magnetic_order": "none", "formation_energy_with_spin_orbit_eV_per_atom": -1.096, "band_gap_with_spin_orbit_eV": 0.0, "states_at_fermi_level_with_spin_orbit_per_eV_per_atom": 0.37, "dimensions_of_bonding": 3, "is_polar": false, "nearest_neighbours_Å": {"Pt–Sb": 2.62, "Ba–Pt": 3.45, "Ba–Sb": 3.51}, "neighbours": {"Ba1": "2 Pt at 3.45 Å, 6 Sb at 3.54 to 3.68 Å and 1 Ba at 3.76 Å", "Ba2": "7 Sb at 3.51 to 3.69 Å and 4 Pt (3 at 3.62 and 1 at 3.83 Å)", "Pt": "3 Sb at 2.62 Å and 6 Ba (2 at 3.45, 3 at 3.62 and 1 at 3.83 Å)", "Sb1": "2 Pt at 2.62 Å (118° apart), 1 Sb at 2.93 Å and 6 Ba at 3.51 to 3.69 Å", "Sb2": "1 Pt at 2.62 Å and 7 Ba (3 at 3.54, 2 at 3.64 and 2 at 3.68 Å)"}, "lowest_mixture_of_other_formulas": [{"formula": "BaPtSb", "space_group": "P-6m2", "share_of_atoms": 0.48, "formation_energy_eV_per_atom": -1.071, "structure_is_from": "the Materials Project"}, {"formula": "Ba5Sb4", "space_group": "Cmce", "share_of_atoms": 0.36, "formation_energy_eV_per_atom": -1.316, "structure_is_from": "the Materials Project"}, {"formula": "BaPtSb2", "space_group": "Cmcm", "share_of_atoms": 0.16, "formation_energy_eV_per_atom": -0.946, "structure_is_by_analogy": true}], "energy_above_that_mixture_meV_per_atom": 30}, "structure": {"cell": {"a": 12.683, "b": 4.495, "c": 12.39, "beta": 109.53}, "sites": [["Ba", "4i", 0.0775, 0, 0.3946], ["Ba", "4i", 0.3086, 0, 0.8622], ["Pt", "4i", 0.4267, 0, 0.1897], ["Sb", "4i", 0.0504, 0, 0.9094], ["Sb", "4i", 0.3414, 0, 0.3556]], "relaxed_in": "r²SCAN+rVV10", "before_relaxation": {"source": "a calculated one from the Alexandria database", "space_group": "C2/m", "cell": {"a": 12.869, "b": 4.539, "c": 12.557, "beta": 109.62}, "sites": [["Ba", "4i", 0.079, 0, 0.3939], ["Ba", "4i", 0.3076, 0, 0.863], ["Pt", "4i", 0.4272, 0, 0.1903], ["Sb", "4i", 0.0486, 0, 0.908], ["Sb", "4i", 0.3429, 0, 0.3554]]}}, "notes_on_the_results": {"notes": ["The relaxed crystal is itself among the listed phases, one from Alexandria.", "No lower state came from starting with parallel or opposed spins."]}, "run_times": {"relaxation_and_ground_state": ["The learned potential PET-MAD, first guess at the structure, which DFT may not use (10 atoms): 18 s on 4 vCPUs (AMD EPYC).", "Our DFT code, r²SCAN+rVV10 single point, 7 runs (10 atoms): from 12 s (135 k-points, light settings) to 50 s (135 k-points, spin-polarised, light settings) on 4 vCPUs, summing to 2.9 min.", "Our DFT code, r²SCAN+rVV10 single point, 4 runs (spin-polarised, light settings): from 15 s (10 atoms, 135 k-points) to 24 s (20 atoms, 64 k-points) on 16 vCPUs (AMD EPYC), summing to 81 s.", "Our DFT code, r²SCAN+rVV10 single point (20 atoms, 60 k-points, spin-polarised, light settings): 3 s on one H100 GPU.", "Our DFT code, r²SCAN+rVV10 relaxation (10 atoms, 135 k-points, 6 steps): 28 s on 4 vCPUs (AMD EPYC 9R45).", "Our DFT code, r²SCAN+rVV10 single point with band energies (10 atoms, 162 k-points, bands at 218 k-points): 28 s on 16 vCPUs (AMD EPYC).", "Our DFT code, r²SCAN+rVV10 single point with density of states (10 atoms, 100 k-points, 800-point k-mesh for the density of states): 21 s on 16 vCPUs (AMD EPYC).", "Our DFT code, r²SCAN+rVV10+SOC single point with density of states (10 atoms, 100 k-points, 800-point k-mesh for the density of states): 72 s on 16 vCPUs (AMD EPYC).", "Together these used 69 vCPU-minutes and 3 s of an H100."]}}